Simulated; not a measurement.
{"formula": "Cs2HfF6", "space_group": "P-3m1", "property": "the optical frequencies, with the atoms that move in each", "method": {"name": "lattice dynamics at Γ, starting from the crystal as relaxed in r²SCAN", "program": "our DFT code", "run_in": "r²SCAN", "as_run": ["Our DFT code calculated the vibrations at Γ by perturbation theory in r²SCAN, for the relaxed crystal."], "in_general": "The harmonic frequencies at the zone centre of the primitive cell are calculated in the ground state's own method and magnetic order, for a metal or an insulator. They leave out the longitudinal shift, anharmonicity and the rest of the zone, so they can't show that a crystal is stable. Against 15 or more crystals' measurements, r²SCAN's and HSE06's highest frequency was typically 2 or 3% off, more if soft. Our DFT code gives the force constants, or VASP the forces on displaced atoms, from which our own scripts take them. The scripts impose the crystal's symmetry and the acoustic sum rule, and find the modes."}, "notes": ["Our DFT code calculated the vibrations at Γ by perturbation theory in r²SCAN, for the relaxed crystal."], "values": {"lowest_optical_vibration_at_Γ_in_cm⁻¹": 56, "highest_vibration_at_Γ_without_the_longitudinal_shift_in_cm⁻¹": 581}, "structure": {"cell": {"a": 6.382, "c": 4.986}, "sites": [["Cs", "2d", "1/3", "2/3", 0.3032], ["Hf", "1a", 0, 0, 0], ["F", "6i", 0.1513, 0.8487, 0.7779]], "relaxed_in": "r²SCAN", "starting_structure": "a measured one from the Crystallography Open Database"}, "notes_on_the_results": {"notes": ["Optical vibrations at Γ in cm⁻¹, each with the element that has the largest share of its kinetic energy: 56 (100% Cs), 65 (52% Cs), 67 (×2, 70% Cs), 72 (100% F), 77 (×2, 70% F), 79 (×2, 52% Cs), 136 (×2, 100% F), 154 (100% F), 162 (75% F), 198 (×2, 73% F), 233 (×2, 100% F), 244 (100% F), 463 (86% F), 469 (×2, 84% F), 477 (×2, 100% F), 581 (100% F). In a polar crystal these are the transverse frequencies.", "Each element's frequency in cm⁻¹, if one of its atoms moved in every primitive cell, all in step, with the other atoms held, as a root mean square over sites and directions: Cs 61, Hf 210 and F 305. The root mean square of all the frequencies at Γ, with the three acoustic ones as zero, is 260 cm⁻¹."]}, "run_times": {"this_calculation": ["Our DFT code, r²SCAN DFPT Γ-point phonons with their ground state (9 atoms, 60 k-points): 41 s on 16 vCPUs (AMD EPYC)."]}}